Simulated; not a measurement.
{"film": "amorphous In–Ga–Zn oxide (In:Ga:Zn = 1:3:6)", "atoms_in_a_cell": {"In": 7, "Ga": 21, "Zn": 42, "O": 84}, "method": "Plane-wave PAW calculations in our DFT code, on periodic amorphous cells of about 72 metal atoms, which a learned potential quenched and r²SCAN relaxed. The other methods are single points there, and the nuclei are at rest. DD-PBE0 has 1/ε∞ of exact exchange, and HISS is a double range-separated hybrid. DD-RSH-CAM has Thomas and Fermi's range here, counting the d shells, which isn't fitted to ε(q) as the published method's is. In the gaps that share is 0.288 and that range 1.29 Å⁻¹, while for ε∞ DD-PBE0's share is 1.11 over r²SCAN's ε∞ of the cell. The structures are from the one k-point (¼, ¼, ¼), and the levels and masses from a 2×2×2 mesh that includes Γ. Permittivities are by perturbation theory, with the field on a shifted 2×2×2 mesh. The middle of the smooth cutoff is at 540 eV, or 510 in the hybrids and 570 in TASK, and the ageing's trials were at 330.", "film's_making": "The film is modelled by 8 cubic, periodic and stoichiometric cells of 154 atoms, with no surface and no hydrogen of their own. A learned potential cooled each from a melt, at 10 K/ps from 1,900 to 700 K, at no pressure. r²SCAN relaxed the cells to zero pressure, though a cube keeps a shear stress of about 1 GPa, and aged them: it put a vacancy (neutral, and +2) or a proton at each O, or a hydride beside each metal atom, relaxed, undid that and relaxed again, and kept any form that was over 0.04 eV lower with no O–O or metal–metal bond. A wider search can still find lower ones. A sputtered or ALD film isn't made so, and its structure may differ.", "definitions": "The gap is from the highest filled level to the lowest empty one. The former is a localised tail state, so it isn't a Tauc gap. An edge's zero is the electrostatic potential within 0.5 Å of the O nuclei, less the free atom's, as a mean. It depends on the PAW datasets, so only changes between films in one method mean anything. Those aren't band offsets, since the zero moves with O's neighbours, as a core level does. The mass is the mean of three at the conduction band's minimum, with no carriers. The ions' part is harmonic and at fixed strain, and one soft mode can raise it greatly, so a film's is its cells' median. A metal atom is bonded to each O within 2.65 Å for In, 2.4 for Ga and 2.5 for Zn. The number of atoms that a state is spread over is the inverse of the sum of their shares' squares. Bragg strength is the mean of the three largest |⟨exp(ik·r)⟩|², and crystal-like atoms are counted by Steinhardt's q₆, each for the more ordered of the cations and the anions. A cell that passed 0.35 or 25% was dropped.", "known_errors": "In one cell of InGaZnO₄, Γ alone gave gaps within 0.05 eV (1.1%) of this mesh's in r²SCAN, TASK, HSE06, PBE0, DD-RSH-CAM and G₀W₀, and finer meshes raised r²SCAN's ε∞ by 0.4%. G₀W₀'s gap there, at Γ, was 21% wider from HSE06 than from r²SCAN. Before any ageing, eight cells of InGaZnO₄ that were three times as large had mean gaps at Γ 11 ± 4% narrower in r²SCAN and 7 ± 2% in HSE06 than eight of this size (with standard errors). So the gap isn't converged in size, probably since a larger cell holds a deeper tail state. In r²SCAN those cells were 1.3 ± 0.8% denser, and their mean bonds 0.1 to 0.2% longer. For ten cells drawn at random across the films, r²SCAN in VASP (at 600 eV, with its own PAW datasets) gave gaps at Γ 1.2 to 2.7% narrower than our DFT code's, and pressures of 0.8 to 1.1 GPa, which our DFT code's stiffnesses turn into 0.8 to 1.2% more volume. With harder datasets, at 750 eV and Γ alone, one of them had −0.6 GPa.", "lab_check": "Against measured films, r²SCAN's densities of InGaZnO₄, In₂O₃ and Ga₂O₃ were 2.3% off and the peaks of six bond lengths 0.9% (root mean squares), within our bars of 5 and 2%. Ten measured gaps, of eight compositions from In:Ga:Zn 1:0:1 to Ga₂O₃, were compared with the nearest of ours. On average HSE06's were 21% too narrow, which misses our bar of 15%, r²SCAN's 56%, TASK's 25% and those of G₀W₀ on r²SCAN 6%, while HISS's were 8% too wide, DD-PBE0's 9% and DD-RSH-CAM's 34%. A measured gap is an extrapolated onset, which leaves out the tail states that set these. HSE06's changes with composition were off by 18% of the measured changes (0.14 eV), within our bar of 50%. With no bar set, for InGaZnO₄ and Ga₂O₃ the root of DD-PBE0's ε∞ was 3 to 5% under the refractive index at 620 to 980 nm, and that ε∞ with the ions' part was 1 and 10% over the static permittivity. The masses and edges weren't checked.", "cell": 4, "structure_in_r²SCAN": {"cube's_side_Å": 12.4726, "positions_Å": ["In 7.022 5.285 5.554", "In 0.027 11.559 11.348", "In 1.127 1.912 9.481", "In 9.071 2.622 1.441", "In 12.070 4.341 1.813", "In 9.839 0.163 4.263", "In 1.207 2.225 3.594", "Ga 8.836 8.946 0.685", "Ga 5.194 10.097 3.359", "Ga 8.228 7.683 8.375", "Ga 6.012 11.613 9.462", "Ga 5.720 9.771 12.018", "Ga 6.159 4.329 2.519", "Ga 9.050 4.337 10.594", "Ga 10.022 6.263 0.525", "Ga 6.605 8.559 5.884", "Ga 1.053 6.300 12.001", "Ga 4.807 0.478 11.989", "Ga 1.907 4.742 6.952", "Ga 2.491 9.290 0.338", "Ga 6.686 1.801 4.086", "Ga 4.342 1.970 2.035", "Ga 4.226 8.823 9.364", "Ga 10.958 10.577 2.388", "Ga 11.108 9.340 8.282", "Ga 4.316 2.699 10.112", "Ga 11.147 1.981 11.618", "Ga 12.072 7.553 3.578", "Zn 11.672 4.993 4.857", "Zn 9.778 5.072 7.510", "Zn 2.930 5.810 9.482", "Zn 2.868 11.394 10.510", "Zn 4.770 3.748 7.531", "Zn 10.237 9.065 10.801", "Zn 9.248 11.677 10.038", "Zn 4.770 6.903 3.816", "Zn 12.045 10.031 5.484", "Zn 3.987 3.660 4.515", "Zn 1.381 0.398 6.478", "Zn 1.165 10.621 8.408", "Zn 12.202 4.701 9.597", "Zn 4.281 6.828 12.017", "Zn 8.979 10.351 6.821", "Zn 6.619 7.293 1.694", "Zn 2.990 4.721 1.632", "Zn 2.251 11.577 1.894", "Zn 7.263 6.865 11.402", "Zn 12.126 8.813 0.625", "Zn 11.116 0.025 7.332", "Zn 2.326 9.048 3.773", "Zn 9.560 11.918 0.336", "Zn 1.005 8.296 9.901", "Zn 2.016 6.106 4.151", "Zn 6.645 11.647 5.782", "Zn 3.882 0.216 4.487", "Zn 7.648 1.633 11.167", "Zn 12.034 0.736 1.575", "Zn 9.692 3.024 5.028", "Zn 9.588 7.662 5.620", "Zn 1.909 2.070 0.123", "Zn 6.305 4.080 12.172", "Zn 4.206 10.521 6.732", "Zn 9.055 5.968 3.197", "Zn 12.143 2.690 6.674", "Zn 4.701 0.777 7.182", "Zn 6.351 5.147 9.135", "Zn 0.998 7.485 6.590", "Zn 6.944 12.257 1.595", "Zn 3.923 7.231 6.591", "Zn 8.177 9.951 3.661", "O 4.390 8.850 7.549", "O 10.479 1.262 5.881", "O 2.124 11.033 12.286", "O 5.713 0.828 5.346", "O 2.693 5.861 0.156", "O 5.730 11.498 0.193", "O 7.506 0.058 9.972", "O 9.813 8.268 9.110", "O 1.053 0.366 2.701", "O 2.506 6.428 7.618", "O 0.554 6.137 2.876", "O 9.360 2.732 11.474", "O 3.561 5.243 3.429", "O 10.262 4.756 9.282", "O 11.956 9.820 10.093", "O 3.242 12.153 6.310", "O 4.428 4.490 9.540", "O 1.254 2.113 5.633", "O 5.742 11.649 7.639", "O 0.360 0.979 12.246", "O 8.652 7.247 1.697", "O 11.106 2.476 1.027", "O 2.659 2.386 10.817", "O 5.933 1.235 2.504", "O 1.145 8.214 12.011", "O 5.279 8.416 2.688", "O 11.482 8.758 2.420", "O 8.674 4.645 4.571", "O 10.594 0.205 11.124", "O 7.069 8.603 0.040", "O 11.130 10.996 4.160", "O 4.470 12.388 10.263", "O 11.885 3.408 3.715", "O 8.526 1.845 3.757", "O 10.817 4.023 6.347", "O 8.654 6.495 6.956", "O 10.007 4.889 1.822", "O 10.091 11.120 8.296", "O 5.983 3.527 4.256", "O 5.614 9.885 10.135", "O 1.553 3.317 1.658", "O 7.046 6.910 9.497", "O 11.730 10.754 0.667", "O 3.629 11.097 3.404", "O 9.126 10.190 1.991", "O 7.378 3.730 1.313", "O 8.918 5.848 11.615", "O 0.624 8.510 4.862", "O 0.307 11.251 6.803", "O 1.025 6.183 10.134", "O 10.675 6.646 4.393", "O 4.192 8.809 12.430", "O 0.361 8.586 8.016", "O 6.534 4.385 7.334", "O 4.260 2.095 8.369", "O 3.486 4.220 6.229", "O 8.014 8.361 4.685", "O 6.465 5.968 3.221", "O 3.510 0.919 0.784", "O 7.240 3.945 10.406", "O 5.571 2.127 11.450", "O 8.443 11.342 5.264", "O 10.387 8.064 12.429", "O 12.219 3.025 10.582", "O 10.333 0.041 2.175", "O 10.534 9.140 6.482", "O 3.409 1.971 3.658", "O 0.850 5.659 5.713", "O 5.928 6.014 0.117", "O 9.059 10.364 11.653", "O 5.705 6.938 5.791", "O 3.162 7.663 4.775", "O 4.047 7.220 10.139", "O 11.934 5.689 0.164", "O 6.706 11.043 3.026", "O 8.153 0.849 0.534", "O 1.277 12.183 9.703", "O 1.877 9.543 2.040", "O 4.700 3.692 1.480", "O 2.540 9.680 9.548", "O 0.985 3.843 8.226", "O 7.540 9.115 7.394", "O 0.020 1.243 7.887", "O 5.550 9.995 5.279"], "greatest_shear_stress_from_being_held_cubic_GPa": 0.7}, "network_in_r²SCAN": {"percent_of_atoms_by_their_number_of_bonds": {"In": {"5": 43, "6": 57}, "Ga": {"4": 76, "5": 24}, "Zn": {"3": 2, "4": 79, "5": 17, "6": 2}, "O": {"3": 38, "4": 62}}, "bonds'_quartiles_Å": {"In–O": [2.088, 2.152, 2.246], "Ga–O": [1.834, 1.866, 1.902], "Zn–O": [1.94, 1.998, 2.048]}, "percent_of_linked_polyhedra_that_share": {"a corner": 86, "an edge": 13, "a face": 0}, "radius_of_a_cell's_widest_void_to_the_nuclei_Å": 3.0, "Bragg_strength": 0.15, "percent_of_crystal-like_atoms": 0, "mean_Bader_charges_e": {"In": 1.94, "Ga": 1.94, "Zn": 1.31, "O": -1.3}}, "edge_states_in_HSE06": {"highest_filled": {"atoms_that_it_is_spread_over": 27, "percent_on": {"In": 1, "Ga": 1, "Zn": 16, "O": 81}}, "lowest_empty": {"atoms_that_it_is_spread_over": 137, "percent_on": {"In": 8, "Ga": 12, "Zn": 32, "O": 48}}}, "warnings_on_these_values": ["permittivities: soft_polar_mode"], "values": {"gap, in eV": {"r²SCAN": 1.55, "TASK": 2.57, "HSE06": 2.73, "HISS": 3.62, "DD-PBE0": 3.8, "DD-RSH-CAM": 4.62, "G₀W₀ on r²SCAN": 3.26}, "valence edge against a reference at the O atoms, in eV": {"r²SCAN": -10.14, "TASK": -10.64, "HSE06": -11.0, "HISS": -12.01, "DD-PBE0": -11.7, "DD-RSH-CAM": -12.54}, "conduction edge against a reference at the O atoms, in eV": {"r²SCAN": -8.59, "TASK": -8.07, "HSE06": -8.28, "HISS": -8.38, "DD-PBE0": -7.9, "DD-RSH-CAM": -7.92}, "electron's effective mass, in m₀": {"r²SCAN": 0.247, "TASK": 0.305, "HSE06": 0.276}, "optical permittivity ε∞": {"r²SCAN": 3.92, "DD-PBE0": 3.47}, "ions' part of the static permittivity": {"r²SCAN": 10.3}, "density, in g/cm³": {"r²SCAN": 5.44}, "mean In–O bond, in Å": {"r²SCAN": 2.199}, "mean Ga–O bond, in Å": {"r²SCAN": 1.88}, "mean Zn–O bond, in Å": {"r²SCAN": 2.015}, "mean number of bonds of In": {"r²SCAN": 5.57}, "mean number of bonds of Ga": {"r²SCAN": 4.24}, "mean number of bonds of Zn": {"r²SCAN": 4.19}, "mean number of bonds of O": {"r²SCAN": 3.62}}, "ageing_in_r²SCAN": {"trials": 322, "of_which_lowered_the_cell": 0, "lower_forms_taken": 0, "each_cell's_fall_in_energy_eV": [0.0], "like_trials_afterwards_at_random_sites": 24, "falls_of_over_0.04_eV_in_those": []}, "note_on_the_runs": "A run of the ageing, or of its test, holds dozens to hundreds of relaxations, of which only the longest gives the steps and atoms below. A figure in a warning there is one run's.", "run_times": ["anneals by molecular dynamics, and relaxations with a learned potential, and not DFT, 7 runs (154 atoms): 130 to 1,125 s each on one shared H100.", "r²SCAN relaxation of the atoms and the volume, in our DFT code (154 atoms): 58 s on 16 vCPUs (Intel Xeon).", "r²SCAN relaxations that age the cell, in our DFT code, 2 runs (153 atoms): 118 to 1,217 s each on one H200.", "permittivities by perturbation theory, in r²SCAN and then DD-PBE0, in our DFT code (154 atoms): 153 s on one H200.", "single points in r²SCAN, TASK, HSE06, HISS, DD-PBE0, DD-RSH-CAM, with the search for lower states, in our DFT code (154 atoms): 151 s on one H200.", "G₀W₀ on r²SCAN, in our DFT code (154 atoms): 36 s on one H200.", "effective masses by perturbation theory, in r²SCAN, TASK and HSE06, in our DFT code (154 atoms): 18 s on one H200.", "r²SCAN relaxations that test the cell's ageing, in our DFT code (153 atoms): 91 s on one H200."]}